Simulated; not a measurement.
{"formula": "Cu7Ag", "space_group": "C2/m", "property": "electric field gradients and quadrupole couplings", "method": {"name": "r²SCAN", "program": "dft", "known_error": "In our tests on 74 crystals, 83 quadrupole couplings of various elements lay typically 10% from the measured ones, and within 25% four times in five, though small ones can be far off."}, "notes": ["The gradients are for atoms at rest. Vzz is the tensor's principal value of largest size. A coupling is the size of eQVzz/h, for the isotope's tabulated quadrupole moment Q (Stone, IAEA, INDC(NDS)-0833, 2021). A site's number counts its element's sites in the structure's order."], "caution": "Some of these results are doubtful; see the notes after them.", "structure": {"cell": {"a": 8.188, "b": 3.639, "c": 7.301, "beta": 116.2}, "sites": [["Cu", "2a", 0, 0, 0], ["Cu", "4i", 0.2451, 0, 0.363], ["Cu", "4i", 0.2523, 0, 0.883], ["Cu", "4i", 0.4981, 0, 0.7613], ["Ag", "2c", 0, 0, 0.5]], "relaxed_in": "r²SCAN", "starting_structure": "a calculated one from the Open Quantum Materials Database"}, "values": {"sites": {"Cu1": {"Vzz_1e21_V_per_m2": 0.26, "asymmetry": 0.12, "Vzz_axis": "at 54° to its shortest bond (to Cu)", "isotope": "63Cu", "quadrupole_coupling_size_MHz": 1.39, "highest_NQR_line_MHz": 0.697}, "Cu2": {"Vzz_1e21_V_per_m2": -0.27, "asymmetry": 0.94, "Vzz_axis": "at 48° to its shortest bond (to Cu)", "isotope": "63Cu", "quadrupole_coupling_size_MHz": 1.45, "highest_NQR_line_MHz": 0.827}, "Cu3": {"Vzz_1e21_V_per_m2": 0.09, "asymmetry": 0.95, "Vzz_axis": "along b", "isotope": "63Cu", "quadrupole_coupling_size_MHz": 0.482, "highest_NQR_line_MHz": 0.274}, "Cu4": {"Vzz_1e21_V_per_m2": 0.29, "asymmetry": 0.42, "Vzz_axis": "at 34° to its shortest bond (to Cu)", "isotope": "63Cu", "quadrupole_coupling_size_MHz": 1.52, "highest_NQR_line_MHz": 0.784}, "Ag": {"Vzz_1e21_V_per_m2": 0.83, "asymmetry": 0.62}}}, "ground_state": {"method": "r²SCAN", "program": "dft", "energy_above_hull_meV_per_atom": 56, "magnetic_order": "none"}, "notes_on_the_results": {"notes": ["At Cu1, a coarser mesh of k-points changes the gradient by 6%.", "At Cu2, a coarser mesh of k-points changes the gradient by 10%.", "At Cu3, a coarser mesh of k-points changes the gradient by 19%.", "At Cu4, a coarser mesh of k-points changes the gradient by 7%.", "By Löwdin's projections, Cu1's d orbitals hold 9.80 electrons, and dxy + dx²−y² − (dxz + dyz)/2 − dz² is 0.00, with z along the axis of Vzz; Cu2's d orbitals hold 9.82 electrons, and dxy + dx²−y² − (dxz + dyz)/2 − dz² is 0.00, with z along the axis of Vzz; Cu4's d orbitals hold 9.81 electrons, and dxy + dx²−y² − (dxz + dyz)/2 − dz² is 0.00, with z along the axis of Vzz. These counts move charge from anions to cations, so they compare only between sites with like neighbours, and to about 0.03 electron. A positive imbalance makes Vzz more positive, but uneven p orbitals, which aren't counted, often outweigh it.", "At Ag, a coarser mesh of k-points may change the gradient by up to a quarter, or by 0.04 × 10²¹ V/m² where it is small.", "Where the asymmetry is near 1, Vzz's sign and axis say little.", "The remaining notes are on the crystal's structure and ground state.", "Another structure of this formula, one from OQMD in space group Pmmm, lies 5 meV per atom below the crystal."]}, "run_times": {"this_property": ["r²SCAN single point with electric field gradients, 2 runs (8 atoms): 30 s (2,268 k-points) and 49 s (4,320 k-points) on 16 vCPUs (AMD EPYC).", "r²SCAN single point (8 atoms, 980 k-points): 23 s on 16 vCPUs (AMD EPYC).", "Together these used 27 vCPU-minutes."]}}